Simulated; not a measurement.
{"formula": "ZrCuIn", "space_group": "P-62m", "property": "orbital make-up of the electronic states", "method": {"name": "r²SCAN, with Löwdin's projections of the states", "program": "our DFT code", "known_error": "In our tests on 61 crystals, our DFT code and VASP agreed within 0.05 eV on a centre and 1 point on a share nine times in ten, but another choice of orbitals often changes a share by 10 to 60% of itself, and typically moves a centre by 0.1 eV, or by 0.3 for an early metal's d and 0.7 for a metal's p."}, "notes": ["Our DFT code projects the states on free atoms' orbitals, made orthogonal by Löwdin's method, and our own script averages over energy, so counts and shares are approximate.", "A shell's centre is the mean energy of the middle 80% of its filled states, over all its element's atoms, and its marks are the means around their 10% and 90% points. Its count includes its share of the bonds, so a formally empty shell has one too.", "Energies are from the Fermi level, and states are counted down to −12 eV, or −17 for Zr 4d, In 5s and In 5p. A shell may have gaps between its marks, so its centre is a mean and needn't be a level. Weight in a distant band can pull a mark far out, and the centre too.", "Densities of states are of both spins, and are converged to about 5%, except beside narrow peaks and in dips. Those at the Fermi level are averaged over about 0.1 eV, so beside a steep edge they take in its tail.", "The rest of the states lies in shells that aren't named, such as most elements' outer s, or in no orbital, as between the atoms. Most metals' empty p shells aren't projected on, so their neighbours' counts and shares take in part of that weight.", "These states are calculated without spin–orbit coupling, which would split In 5p."], "structure": {"cell": {"a": 6.896, "c": 4.026}, "sites": [["Zr", "3f", 0.4151, 0, 0], ["Cu", "1a", 0, 0, 0], ["Cu", "2d", "1/3", "2/3", 0.5], ["In", "3g", 0.7439, 0, 0.5]], "relaxed_in": "r²SCAN", "starting_structure": "a calculated one from the Alexandria database"}, "values": {"filled_shells": {"Zr 4d": {"electrons_per_atom": 3.1, "centre_eV": -1.92, "lower_mark_eV": -5.1, "upper_mark_eV": -0.3}, "Cu 3d": {"electrons_per_atom": 9.6, "centre_eV": -3.6, "lower_mark_eV": -4.2, "upper_mark_eV": -2.8}, "In 5s": {"electrons_per_atom": 1.1, "centre_eV": -6.49, "lower_mark_eV": -9.0, "upper_mark_eV": -2.6}, "In 5p": {"electrons_per_atom": 2.6, "centre_eV": -3.06, "lower_mark_eV": -6.6, "upper_mark_eV": -0.8}}, "states_at_the_fermi_level_per_eV_per_atom": 0.37, "mean_states_per_eV_per_atom_in_ranges_from_the_fermi_level": {"−1.5 to 0 eV": 0.61, "−0.3 to 0 eV": 0.43, "0 to 0.3 eV": 0.36, "0 to 1.5 eV": 0.64}, "shares_at_the_fermi_level_percent": {"Zr 4d": 70, "In 5p": 14, "Cu 3d": 10, "In 5s": 1, "the rest": 6}, "states_at_the_fermi_level_per_eV_per_atom_of_its_element": {"Zr 4d": 0.78, "Cu 3d": 0.11, "In 5s": 0.01, "In 5p": 0.15}}, "ground_state": {"method": "r²SCAN", "program": "our DFT code", "energy_above_hull_meV_per_atom": 17, "magnetic_order": "none"}, "notes_on_the_results": {"notes": ["Within 1.5 eV of the Fermi level the density of states, per eV and atom and averaged over about 0.1 eV, is highest (0.99) at +0.65 eV. It stays above half of that from +0.33 to +1.38 eV. Within 1.5 eV of the Fermi level it is lowest (0.34) at +0.10 eV.", "The remaining notes are on the crystal's structure and ground state.", "Another structure of this formula, one built by analogy with a form of ZrAuIn, in space group F-43m, lies 11 meV per atom below the crystal."]}, "run_times": {"this_property": ["Our DFT code, r²SCAN single point with density of states (9 atoms, 324 k-points, 1,936-point k-mesh for the density of states): 82 s on 4 vCPUs (Intel Xeon)."]}}